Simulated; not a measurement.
{"formula": "Ra2Fe(HP2O7)(P2O7)", "space_group": "P1", "property": "relaxed structure and formation energy", "method": {"name": "r²SCAN+U (U = 2.5 eV on Fe)", "program": "dft", "known_error": "On oxides and halides with a U in our tests, it missed measured formation enthalpies by 0.03 eV per atom and volumes by 1% on average."}, "notes": ["DFT took every step of the relaxation. No distortion of lower symmetry was looked for, except any that an order of spins or orbitals brings, so the crystal may be unstable against one.", "The values with spin–orbit coupling rest on a further run, with no atom moved and the spins started along c. All the others leave it out.", "The hull is built from a list of measured and predicted phases of these elements, in the same method. Most of those were relaxed by a learned potential and then loosely by DFT, which in a few left the potential's cell as it was.", "The energies of the metals with a U, and of O₂, F₂ and Cl₂, each have a shift that is fitted to measured formation enthalpies.", "A label such as Ra1 counts that element's sites, in the structure's order.", "The formation energy is relative to bcc Ra, Fe's fitted energy, H₂ molecules, black P (measured enthalpies usually start from red P or else from white P, which lies higher) and O₂'s fitted energy.", "Our list of phases has no other structure of this formula, so none was compared.", "Nearly all the compounds of Ra from which the hull is built are copies of like elements' compounds, so a missing competing phase is likelier than usual.", "Radium has no stable isotope, so this crystal is radioactive.", "Its gap is called direct or indirect in the zone of the magnetic cell, which is twice as large as the crystal's primitive cell and folds its bands.", "In our tests on oxides, the gap in r²SCAN with a U missed measured ones by 0.5 eV on average, and was about as often too wide as too narrow.", "r²SCAN+U can choose the wrong magnetic order, or give one to a crystal that really has none."], "caution": "Some of these results are doubtful; see the notes after them.", "structure": {"cell": {"a": 4.885, "b": 7.776, "c": 8.738, "alpha": 108.3, "beta": 97.16, "gamma": 105.78}, "sites": [["Ra", "1a", 0, 0, 0], ["Ra", "1a", 0.3131, 0.9452, 0.4819], ["Fe", "1a", 0.1514, 0.468, 0.7342], ["H", "1a", 0.1849, 0.4903, 0.2272], ["P", "1a", 0.5346, 0.6346, 0.1083], ["P", "1a", 0.6055, 0.2876, 0.8768], ["P", "1a", 0.7025, 0.648, 0.5965], ["P", "1a", 0.7794, 0.2984, 0.3613], ["O", "1a", 0.3158, 0.6173, 0.2225], ["O", "1a", 0.383, 0.5991, 0.606], ["O", "1a", 0.4108, 0.6696, 0.9561], ["O", "1a", 0.4138, 0.3103, 0.7374], ["O", "1a", 0.4894, 0.143, 0.2716], ["O", "1a", 0.4959, 0.0868, 0.8773], ["O", "1a", 0.5688, 0.4261, 0.049], ["O", "1a", 0.7302, 0.506, 0.4256], ["O", "1a", 0.8118, 0.8484, 0.594], ["O", "1a", 0.818, 0.7887, 0.2054], ["O", "1a", 0.8953, 0.6286, 0.7381], ["O", "1a", 0.898, 0.2671, 0.5193], ["O", "1a", 0.9267, 0.3429, 0.8726], ["O", "1a", 0.9934, 0.3203, 0.2521]], "relaxed_in": "r²SCAN+U (U = 2.5 eV on Fe)", "before_relaxation": {"source": "a guess, made by putting other elements into another crystal's structure, with its cell estimated from like compounds, by learned potentials and a fit to DFT's volumes", "space_group": "P1", "cell": {"a": 4.877, "b": 7.631, "c": 8.869, "alpha": 109.38, "beta": 98.48, "gamma": 103.42}, "sites": [["Ra", "1a", 0, 0, 0], ["Ra", "1a", 0.2264, 0.9416, 0.4753], ["Fe", "1a", 0.1027, 0.4612, 0.7247], ["H", "1a", 0.1553, 0.5087, 0.205], ["P", "1a", 0.4983, 0.6405, 0.0958], ["P", "1a", 0.5706, 0.2806, 0.8676], ["P", "1a", 0.6408, 0.638, 0.5858], ["P", "1a", 0.7287, 0.2782, 0.3542], ["O", "1a", 0.2999, 0.6303, 0.2209], ["O", "1a", 0.3284, 0.5887, 0.6011], ["O", "1a", 0.3465, 0.668, 0.9478], ["O", "1a", 0.368, 0.3015, 0.7296], ["O", "1a", 0.4388, 0.1216, 0.2753], ["O", "1a", 0.4699, 0.0824, 0.873], ["O", "1a", 0.5355, 0.4279, 0.0396], ["O", "1a", 0.6658, 0.4885, 0.4181], ["O", "1a", 0.7358, 0.8365, 0.576], ["O", "1a", 0.7834, 0.793, 0.1851], ["O", "1a", 0.8485, 0.6257, 0.728], ["O", "1a", 0.8675, 0.2556, 0.514], ["O", "1a", 0.8858, 0.3386, 0.8623], ["O", "1a", 0.9278, 0.2965, 0.2423]]}}, "values": {"formation_energy_eV_per_atom": -2.617, "energy_above_hull_meV_per_atom": 0, "band_gap_eV": 2.95, "gap_is_direct": true, "least_direct_gap_eV": 2.95, "density_g_per_cm3": 4.82, "volume_Å3_per_atom": 13.42, "magnetic_order": "antiferromagnetic", "kind_of_order_is_decided_in_this_method": true, "net_moment_μB_per_formula_unit": 0.0, "formation_energy_with_spin_orbit_eV_per_atom": -2.616, "band_gap_with_spin_orbit_eV": 2.93, "dimensions_of_bonding": 3, "is_polar": true, "nearest_neighbours_Å": {"H–O": 1.04, "P–O": 1.5, "Fe–O": 1.99, "Ra–O": 2.75}, "neighbours": {"Ra1 and Ra2": "9 O at 2.75 to 3.29 Å [2 more O at 3.56 to 3.65 Å]", "Fe": "6 O at 1.99 to 2.05 Å [FeO₆ octahedron, angles 86 to 93°]", "H": "1 O at 1.04 Å, facing 1 O at 1.49 Å (O–H···O 174°)", "P1, P2, P3 and P4": "4 O at 1.50 to 1.63 Å", "O1": "1 H at 1.04 Å, 1 P at 1.56 Å and 1 Ra at 2.83 Å", "O2, O3, O11, O12 and O13": "1 P at 1.52 to 1.55 Å, 1 Fe at 1.99 to 2.05 Å (P–O–Fe 127 to 133°) and 1 Ra at 2.93 to 3.28 Å", "O4": "1 P at 1.53 Å, 1 Fe at 2.00 Å (P–O–Fe 133°) and 1 Ra at 2.88 Å", "O5 and O10": "1 P at 1.50 to 1.51 Å and 2 Ra at 2.82 to 2.87 Å", "O6": "1 P at 1.51 Å and 3 Ra (1 at 2.77, 1 at 2.89 and 1 at 3.20 Å)", "O7 and O8": "2 P at 1.60 to 1.63 Å (134 to 136° apart)", "O9": "1 P at 1.51 Å and 3 Ra (1 at 2.75, 1 at 2.89 and 1 at 3.29 Å)", "O14": "1 H at 1.49 Å (bonded to another atom), 1 P at 1.51 Å and 1 Ra at 2.77 Å"}, "shortest_distances_of_other_pairs_Å": {"Ra–P": 3.46}, "lowest_mixture_of_other_formulas": [{"formula": "RaFeH2P3O11", "space_group": "P1", "share_of_atoms": 0.327, "formation_energy_eV_per_atom": -2.355, "structure_is_by_analogy": true}, {"formula": "Ra2Fe3HP6O22", "space_group": "P-1", "share_of_atoms": 0.309, "formation_energy_eV_per_atom": -2.483, "structure_is_by_analogy": true}, {"formula": "Ra2P2O7", "space_group": "Pnma", "share_of_atoms": 0.2, "formation_energy_eV_per_atom": -3.057, "structure_is_by_analogy": true}, {"formula": "RaP2O6", "space_group": "P2_12_12_1", "share_of_atoms": 0.164, "formation_energy_eV_per_atom": -2.814, "structure_is_by_analogy": true}], "energy_above_that_mixture_meV_per_atom": -7}, "notes_on_the_results": {"notes": ["The crystal's relaxation moved far from the starting structure.", "Through its 9 O, each Ra shares edges with 3 Ra and 3 P, and corners with 2 Ra, 3 Fe and 3 P. Through its 6 O, Fe shares corners with 6 Ra and 6 P. Through their 4 O, P1 and P4 each share an edge with 1 Ra, and corners with 2 Ra, 1 Fe and 1 P (P–O–P 134 to 136°). Through their 4 O, P2 and P3 each share edges with 2 Ra, and corners with 1 Ra, 2 Fe and 1 P (P–O–P 134 to 136°).", "Occupations of the d shells' natural orbitals, out of 1 for each spin, with U = 2.5 eV on Fe: Fe, majority 1.00 × 2, 0.99 × 3 and minority 0.23, 0.22, 0.09 × 2, 0.06."]}, "run_times": {"relaxation_and_ground_state": ["r²SCAN+U single point, 16 runs (spin-polarised): from 28 s (44 atoms, 24 k-points, light settings) to 6.6 min (44 atoms, 80 k-points) on 16 vCPUs, summing to 29 min.", "r²SCAN+U single point (22 atoms, 40 k-points, light settings): 80 s on 4 vCPUs (Intel Xeon).", "r²SCAN+U relaxation (22 atoms, 40 k-points, spin-polarised, 17 steps): 7.0 min on 16 vCPUs (Intel Xeon).", "r²SCAN+U single point with band energies, 3 runs (44 atoms, spin-polarised): from 2.0 min (12 k-points, bands at 12 k-points) to 11 min (80 k-points, bands at 81 k-points) on 16 vCPUs (Intel Xeon), summing to 20 min.", "r²SCAN+U+SOC single point with band energies (44 atoms, 12 k-points, bands at 12 k-points): 10 min on 16 vCPUs (Intel Xeon).", "Together these used 18 vCPU-hours."]}}